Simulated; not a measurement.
{"formula": "Pt2Au3Zn4", "space_group": "C2/m", "property": "electric field gradients and quadrupole couplings", "method": {"name": "r²SCAN", "program": "dft", "known_error": "These runs use's own PAW data, which differ from the ground state's."}, "notes": ["The gradients are for atoms at rest. Vzz is the tensor's principal value of largest size. A coupling is the size of eQVzz/h, for the isotope's tabulated quadrupole moment Q (Stone, IAEA, INDC(NDS)-0833, 2021). A site's number counts its element's sites in the structure's order.", "Spin–orbit coupling is left out, which can move the gradients at and beside Pt and Au. In our tests it moved some heavy elements' by next to nothing, and Bi's in Bi₂Se₃ by over half.", "We haven't compared a gradient at Pt with measurement, so the known error doesn't cover it."], "caution": "Some of these results are doubtful; see the notes after them.", "structure": {"cell": {"a": 8.293, "b": 4.023, "c": 8.368, "beta": 101.39}, "sites": [["Pt", "4i", 0.3345, 0, 0.7914], ["Au", "2a", 0, 0, 0], ["Au", "4i", 0.3343, 0, 0.4253], ["Zn", "4i", 0.0066, 0, 0.3311], ["Zn", "4i", 0.3343, 0, 0.1093]], "relaxed_in": "r²SCAN", "starting_structure": "a calculated one from the Alexandria database"}, "values": {"sites": {"Pt": {"Vzz_1e21_V_per_m2": 12.8, "asymmetry": 0.18}, "Au1": {"Vzz_1e21_V_per_m2": 22.3, "asymmetry": 0.04, "Vzz_axis": "at 48° to its shortest bond (to Zn)", "isotope": "197Au", "quadrupole_coupling_size_MHz": 295, "highest_NQR_line_MHz": 148}, "Au2": {"Vzz_1e21_V_per_m2": 8.76, "asymmetry": 0.9, "Vzz_axis": "at 42° to its shortest bond (to Zn)", "isotope": "197Au", "quadrupole_coupling_size_MHz": 116, "highest_NQR_line_MHz": 65.4}, "Zn1": {"Vzz_1e21_V_per_m2": 3.05, "asymmetry": 0.36, "isotope": "67Zn", "quadrupole_coupling_size_MHz": 9.01, "highest_NQR_line_MHz": 2.64}, "Zn2": {"Vzz_1e21_V_per_m2": -2.81, "asymmetry": 0.11, "isotope": "67Zn", "quadrupole_coupling_size_MHz": 8.29, "highest_NQR_line_MHz": 2.48}}}, "ground_state": {"method": "r²SCAN", "program": "dft", "energy_above_hull_meV_per_atom": 40, "magnetic_order": "none"}, "notes_on_the_results": {"notes": ["By Löwdin's projections in the DFT code, Au1's d orbitals hold 9.74 electrons, and dxy + dx²−y² − (dxz + dyz)/2 − dz² is −0.04, with z along the axis of Vzz; Au2's d orbitals hold 9.76 electrons, and dxy + dx²−y² − (dxz + dyz)/2 − dz² is 0.00, with z along the axis of Vzz. These counts move charge from anions to cations, so they compare only between sites with like neighbours, and to about 0.03 electron. A positive imbalance makes Vzz more positive, but uneven p orbitals, which aren't counted, often outweigh it.", "The gradient at Pt is what is left of large parts that cancel.", "The gradient at Au1 and Au2 is less sure than the known error says. Those of linear gold(I) were 11 to 38% too small, and those of square-planar gold(III) up to 1.9 mm/s off, most of all where the measured one is near zero.", "At Pt, Zn1 and Zn2, a coarser mesh of k-points may change the gradient by up to a quarter, or by 0.04 × 10²¹ V/m² where it is small.", "Where the asymmetry is near 1, Vzz's sign and axis say little."]}, "run_times": {"this_property": ["r²SCAN single point with electric field gradients (9 atoms, 2,880 k-points): 43 s on 16 vCPUs (Intel Xeon).", "r²SCAN single point with electric field gradients on a coarser k-mesh as a check (9 atoms, 1,440 k-points): 61 s on 4 vCPUs (Intel Xeon).", "r²SCAN single point (9 atoms, 648 k-points): 16 s on 16 vCPUs (AMD EPYC).", "Together these used 20 vCPU-minutes."]}}